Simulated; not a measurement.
{"formula": "K2NpPuTe4", "space_group": "P2/m", "property": "effective masses", "method": {"name": "r²SCAN+rVV10 without spin–orbit coupling or phonons, as the bare bands' conductivity masses, averaged over each edge's carriers at 300 K", "program": "The DFT code and BoltzTraP2 26.3.1", "known_error": "We have no test on magnets or on bands as narrow as its electrons', whose masses depend strongly on the functional, and whose real carriers often hop as small polarons."}, "notes": ["A carrier's mass is the harmonic mean over directions.", "The distance to the next band is the least at one k-point, among the states within 0.1 eV of the edge.", "A density-of-states mass is that of one band with both spins which would hold as many carriers.", "The moments are held in their order, which a real crystal may have lost at 300 K. Another order, even of nearly the same energy, can halve or double a heavy mass.", "Values are capped at 50 mₑ. A heavier mass is only rough, and the interpolation's noise can make it far too light.", "In reality an actinide's 5f bands are much changed by spin–orbit coupling and by correlation, which are left out, so the figures for any edge that is made of them are only a rough guide.", "Coordinates of k are in the reciprocal axes of the conventional cell.", "The remaining notes are on the crystal's structure and ground state.", "A partly filled 5f shell has several states in r²SCAN, and a calculation can end in one that is up to 0.1 eV per atom above the lowest, with another gap and another ranking of the magnetic orders.", "The ground state's moments on neptunium and plutonium are the spins alone, without the orbital moments that spin–orbit coupling brings. The real moments on neptunium and plutonium, and their order, may be quite different, or they may vanish.", "Spin–orbit coupling, which is left out, splits the 5f bands of neptunium and plutonium, and may change the band gap markedly.", "r²SCAN+rVV10 can choose the wrong magnetic order, or give one to a crystal that really has none."], "caution": "Some of these results are doubtful; see the notes after them.", "structure": {"cell": {"a": 7.861, "b": 4.53, "c": 8.352, "beta": 89.93}, "sites": [["K", "1a", 0, 0, 0], ["K", "1e", 0.5, 0.5, 0], ["Np", "1c", 0, 0, 0.5], ["Pu", "1h", 0.5, 0.5, 0.5], ["Te", "2m", 0.3336, 0, 0.7128], ["Te", "2n", 0.1666, 0.5, 0.2859]], "relaxed_in": "r²SCAN+rVV10", "starting_structure": "a calculated one from the Alexandria database"}, "values": {"electron_mass_mₑ": 6.5, "electron_masses_by_direction_mₑ": {"along a": 4.3, "along b": 4.5, "along c": "over 50"}, "electron_density_of_states_mass_mₑ": 5.3, "effective_density_of_conduction_states_at_300_K_per_cm3": 3e+20, "conduction_bottom_at": "zone-boundary point k = (0, 0.5, 0)", "distance_to_the_next_conduction_band_of_its_spin_eV": 0.0, "distance_to_the_conduction_bottom_of_the_other_spin_eV": 1.22, "hole_mass_mₑ": 0.94, "hole_masses_by_direction_mₑ": {"along b": 0.32, "at 2° from the normal to the bc plane": 13, "at 2° from c": 20}, "hole_density_of_states_mass_mₑ": 1.6, "effective_density_of_valence_states_at_300_K_per_cm3": 5.2e+19, "valence_top_at": "Γ", "distance_to_the_next_valence_band_of_its_spin_eV": 0.07, "distance_to_the_valence_top_of_the_other_spin_eV": 0.76}, "ground_state": {"method": "r²SCAN+rVV10", "program": "dft", "energy_above_hull_meV_per_atom": 32, "magnetic_order": "ferromagnetic", "kind_of_order_is_decided_in_this_method": false}, "notes_on_the_results": {"notes": ["Electrons, whose edge lies at the zone-boundary point k = (0, 0.5, 0): 4.32 mₑ along a, 4.52 along b and 120 along c, with a harmonic mean of 6.51. Their density-of-states mass, that of one band with both spins which would hold as many carriers as all their valleys do, is 5.26 mₑ. At the edge's own wavevector, the next band of its spin lies 0.04 eV higher. Among the states within 0.1 eV of the edge, that vertical distance falls to zero. The other spin's edge lies about 1.22 eV higher.", "HSE06 puts the conduction bottom at Γ, so the electrons' masses may differ from these.", "The gap of these bands, 0.50 eV, is well under HSE06's, 1.72, so their edges may be other states than the real ones, or have other shapes.", "The remaining notes are on the crystal's structure and ground state.", "The magnetic order is undecided, since the lowest states are too close to rank with confidence.", "The magnetic order is in doubt, since the runs that ranked the orders may have filled the orbitals differently.", "In r²SCAN+rVV10, a gap as narrow as this crystal's is often half the real one, or less."]}, "run_times": {"this_property": ["r²SCAN+rVV10 single point with band energies, 7 runs (8 atoms, 128 k-points, spin-polarised): from 2.4 min (bands at 320 k-points) to 9.2 min (bands at 52 k-points) on 16 vCPUs, summing to 35 min.", "BoltzTraP2, band interpolation and Boltzmann transport (8 atoms, 7 bands, 814 irreducible k-points): 23 s on 4 vCPUs (AMD EPYC).", "Together these used 9.3 vCPU-hours."]}}